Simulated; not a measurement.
{"series": "The Al vacancy on Al3Zr (D023)", "what_changes": "the face", "about": "These values are gathered from the members' own records, and the series may have further members that aren't given here. A pair of members is compared in the methods that have both. The methods disagree on it if two put it in opposite orders, each by more than any stated margin, and it's otherwise too close to tell if one is within that margin. Signs are counted likewise. A percentage is null where the mean size is within the margin. Agreement between methods doesn't show that they're right.", "quantities": [{"quantity": "its migration barrier in the easiest direction, in eV", "methods_and_checks": ["Plane-wave DFT, on the structures of each member's meta-GGA, which began from a learned potential's search. PBEsol and RPBE are single points. A migration barrier is the highest saddle of the lowest route found on which the defect advances without end, over the lowest form that has the same atoms, which needn't lie on that route. The faces are bare and relaxed, and are ideal cuts unless a note says otherwise. A plane's energy here is the mean of an ideal cut's two sides, so a single face of another plane can be lower. This method missed its lab check. The main method differed from 11 measured barriers of a metal's own adatom, on faces of Al, Cu, Ir, Rh and W, by 22% on average (9 too high), and gave no value for 1 more. Our limit for passing is 20%. Vacancies, formation energies and compounds' faces are unchecked."], "members": [{"member": "(001)", "note": "Its cell has 80 sites. In r²SCAN the Al adatom on (001) forms for under 0.15 eV, so in equilibrium this face wouldn't stay as it was cut.", "r²SCAN": 0.4, "PBEsol": 0.41, "RPBE": 0.37}, {"member": "(101)"}, {"member": "(103)"}, {"member": "(110)", "note": "Its cell has 96 sites.", "r²SCAN": 1.3, "PBEsol": 1.15, "RPBE": 1.16}, {"member": "(112)", "note": "Its cell has 60 sites. Some of its structures, but not all, have moments on the slab's held underside, and their magnetism lowers them by up to 0.01 eV in r²SCAN. So that much of its energies' differences may not be the defect's own.", "r²SCAN": 0.57, "PBEsol": 0.72, "RPBE": 0.59}]}, {"quantity": "its activation energy in the easiest direction, with its effective formation from the bulk at the exact composition, in eV", "methods_and_checks": ["Plane-wave DFT, on the structures of each member's meta-GGA, which began from a learned potential's search. PBEsol and RPBE are single points. A migration barrier is the highest saddle of the lowest route found on which the defect advances without end, over the lowest form that has the same atoms, which needn't lie on that route. The faces are bare and relaxed, and are ideal cuts unless a note says otherwise. A plane's energy here is the mean of an ideal cut's two sides, so a single face of another plane can be lower. This method missed its lab check. The main method differed from 11 measured barriers of a metal's own adatom, on faces of Al, Cu, Ir, Rh and W, by 22% on average (9 too high), and gave no value for 1 more. Our limit for passing is 20%. Vacancies, formation energies and compounds' faces are unchecked."], "members": [{"member": "(001)", "note": "Its cell has 80 sites. In r²SCAN the Al adatom on (001) forms for under 0.15 eV, so in equilibrium this face wouldn't stay as it was cut.", "r²SCAN": 0.72, "PBEsol": 0.85, "RPBE": 0.69}, {"member": "(101)"}, {"member": "(110)", "note": "Its cell has 96 sites.", "r²SCAN": 1.99, "PBEsol": 1.86, "RPBE": 1.77}, {"member": "(112)", "note": "Its cell has 60 sites. Some of its structures, but not all, have moments on the slab's held underside, and their magnetism lowers them by up to 0.01 eV in r²SCAN. So that much of its energies' differences may not be the defect's own.", "r²SCAN": 1.83, "PBEsol": 1.99, "RPBE": 1.76}]}]}